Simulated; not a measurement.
{"material": "amorphous SiO₂/largely crystalline HfO₂ with an oxide layer of 75% Al and 25% Ce", "family": "dipole layers between amorphous silica and largely crystalline hafnia", "design": {"dopant": "Al", "codopant": "Ce", "share": 25}, "added_cations_1e14_per_cm2": {"Al": 5.44, "Ce": 1.81}, "method": "Learned potentials made this structure. NEP89 quenched the two films, and PET-MAD relaxed them, and then, with every mass set to 25 u, melted the middle of the stack at 5000 K, held it at 3200 K for 4.5 ps, cooled it to 1400 K in 9 ps and then to 100 K, and relaxed it. r²SCAN at 500 eV (PAW, Γ point, dipole correction) then relaxed it for up to 12 steps, towards 0.12 eV/Å. Atoms tagged 0 stayed where the potentials put them, and those tagged 2 moved as one body. The undoped stacks' and crystalline oxides' values were calculated beforehand in the DFT code, with the same PAW files. A threshold shift is the vacuum step of a blank, which is the same stack with a layer of HfO₂, less this stack's.", "check_against_measurements": "This method missed its check: for six elements, differences between mean shifts were 0.32 V off, where 0.25 was allowed and predicting no change gives 0.44. That supports a large change's direction, and not its size. The other quantities are unchecked. Measured with Al alone, in other stacks: +40 mV for each 10¹⁴/cm² (Suarez-Segovia et al., IEEE Electron Device Letters), and +0.12 V for 0.56 nm of its oxide (Zheng et al., IEEE Transactions on Electron Devices, 2022). No measured shift was compared for Ce.", "limits": "There is no silicon channel, gate metal or fixed charge, and the layer was put at the interface by hand. The potentials have no explicit long-range electrostatics. PET-MAD's energies favour large dipoles more than r²SCAN's do, so it probably exaggerates differences between layers. The slab's free faces can set its gap. The melt's height is fixed by an assumed volume for each oxide, which the added thickness mostly repeats.", "note": "This is one small glass. Its step scatters from glass to glass by 0.6 to 1.2 V, depending on the layer, so only the mean of many is a prediction. A state's shares are as the DFT code divides it among the atoms, and another division would give other shares.", "zero_of_the_shifts": "The blank only adds HfO₂ to HfO₂, which should shift nothing, yet its vacuum step lies 0.26 ± 0.05 V from that of the stack with no layer, for an unknown cause. So the zero of these shifts is unsure by about that much, and those from the blank were mostly more negative than the measured ones. This layer's mean shift is negative from the blank and positive from the stack with no layer, so the calculation doesn't show which way it moves a threshold.", "threshold_shift_of_all_cells_V": {"mean": -0.021, "standard_error": 0.073, "cells": 122, "mean_from_the_stack_with_no_layer": 0.248}, "r2SCAN": {"vacuum_step_hafnia_less_silica_eV": -2.773, "slab_gap_eV": 1.398, "highest_filled_state_shares": {"O": 0.95, "Si": 0.02, "Hf": 0.01, "Ce": 0.01, "Al": 0.01}, "lowest_empty_state_shares": {"O": 0.03, "Si": 0.0, "Hf": 0.0, "Ce": 0.96, "Al": 0.0}, "threshold_shift_V": 2.026, "largest_force_left_eV_per_angstrom": 0.059, "dopants": {"Al": {"effective_coordination_number": 3.87, "oxygen_bond_angstrom": 1.77, "share_of_its_oxygens_on_Si": 0.55, "share_of_its_oxygens_on_Hf": 0.36}, "Ce": {"effective_coordination_number": 3.29, "oxygen_bond_angstrom": 2.117, "share_of_its_oxygens_on_Si": 0.25, "share_of_its_oxygens_on_Hf": 0.38}}, "Si_O_Si_bridges": 41, "oxygens_on_one_Si": 14, "O_O_bonds": 0}, "structure_from_the_learned_potentials": {"cell_angstrom": [10.5, 10.5, 29.0], "elements": "O Si Si O Si Si O O O O O O O O Si Si O Si O O Si O Si O O O O O O O O O Si Si Si Si O Si O O O O O O O O O Si Si Si O O Si O Si Si Si O O Si O Si O O O O O O O O Si O O O O Hf O Hf Hf O O Hf O O Hf O O O O O O O O O Hf O O O O Hf Hf O Hf Hf Hf O O Hf O Hf O O Hf Hf Hf O Hf O Hf Hf O Hf O O O O O O O O O O O O Hf O O Hf O O Hf Hf O O Ce O O O O O Al Al O O O Ce O O Al Al O Al O Al O", "tags": "001111010100100111101010100001111000001110011111100001000101111000001001212112212111211222221112121212211222212222211212111111122121111222211212111111111111111111111", "positions_angstrom": [[3.792, 8.636, 7.807], [7.759, 6.128, 6.074], [9.856, 1.245, 9.665], [5.093, 9.43, 12.361], [0.115, 8.652, 9.105], [1.344, 8.013, 11.786], [2.529, 9.743, 5.878], [4.058, 5.231, 10.001], [0.84, 8.974, 7.681], [9.539, 7.425, 9.044], [9.82, 1.981, 8.209], [0.315, 0.647, 6.189], [1.184, 8.134, 10.167], [5.934, 2.507, 5.783], [5.158, 8.145, 8.548], [7.502, 0.451, 11.263], [7.982, 3.606, 12.045], [3.198, 1.133, 9.244], [6.999, 1.098, 12.698], [5.305, 6.587, 8.166], [2.926, 3.135, 11.572], [7.894, 6.068, 7.685], [4.823, 5.148, 11.459], [7.062, 10.428, 5.738], [6.5, 3.058, 9.822], [6.581, 5.103, 5.626], [7.075, 1.338, 7.936], [5.059, 8.904, 5.5], [7.426, 7.683, 5.665], [4.972, 8.349, 10.109], [0.78, 6.671, 12.424], [6.191, 0.432, 10.299], [7.416, 4.16, 10.628], [0.003, 4.905, 6.213], [1.467, 10.311, 6.962], [2.9, 5.617, 6.007], [6.392, 8.9, 7.805], [5.436, 4.038, 6.091], [4.447, 3.612, 11.986], [4.546, 6.254, 12.569], [8.437, 1.449, 10.399], [0.161, 3.307, 6.059], [8.515, 2.015, 5.887], [6.383, 5.32, 11.039], [2.963, 8.287, 11.88], [0.318, 1.911, 10.806], [2.929, 2.48, 10.077], [0.518, 2.196, 12.424], [6.095, 1.623, 9.167], [7.073, 1.446, 6.317], [10.377, 5.223, 7.812], [4.625, 1.343, 8.515], [3.629, 8.592, 6.171], [8.667, 4.848, 9.823], [6.535, 8.962, 6.166], [9.963, 1.967, 6.589], [4.356, 5.309, 8.431], [1.18, 9.918, 15.552], [9.2, 5.596, 5.492], [7.416, 8.678, 14.784], [3.309, 10.428, 10.342], [4.033, 9.211, 11.11], [10.059, 10.142, 9.501], [1.372, 5.433, 5.539], [4.016, 4.548, 5.42], [2.956, 5.472, 7.632], [5.168, 4.098, 7.706], [2.117, 0.875, 8.036], [10.01, 1.13, 13.249], [3.246, 7.139, 5.599], [9.157, 5.873, 8.664], [8.329, 9.656, 11.683], [4.281, 7.474, 23.58], [4.051, 3.655, 16.031], [0.784, 10.288, 23.535], [5.982, 10.096, 19.462], [4.264, 9.018, 20.043], [0.783, 3.668, 22.045], [4.284, 8.92, 22.058], [9.454, 4.011, 17.75], [6.035, 5.083, 21.564], [2.628, 5.271, 19.4], [7.813, 3.853, 19.932], [4.349, 1.116, 14.036], [4.282, 3.668, 22.048], [9.726, 7.016, 18.766], [2.196, 1.452, 18.473], [6.035, 10.333, 21.574], [0.782, 5.034, 23.52], [7.781, 10.288, 23.535], [7.785, 5.035, 23.52], [2.533, 5.082, 21.564], [6.051, 3.371, 18.038], [2.487, 3.922, 17.84], [2.72, 10.187, 19.331], [7.78, 2.23, 23.576], [4.459, 6.663, 16.49], [7.78, 7.475, 23.579], [6.403, 3.034, 14.703], [6.032, 6.33, 23.15], [8.044, 7.88, 18.014], [4.281, 2.228, 23.578], [0.783, 8.922, 22.061], [3.008, 5.395, 16.208], [7.95, 2.531, 17.962], [2.534, 2.554, 21.763], [9.533, 7.807, 21.769], [7.783, 8.921, 22.059], [9.532, 10.334, 21.579], [5.98, 4.899, 19.43], [6.032, 7.807, 21.767], [2.532, 10.334, 21.576], [9.532, 6.329, 23.15], [9.531, 1.087, 23.159], [2.532, 6.33, 23.15], [0.817, 9.545, 19.844], [9.382, 5.228, 19.376], [0.783, 2.23, 23.575], [9.494, 10.366, 19.454], [6.032, 1.083, 23.157], [6.021, 8.571, 18.13], [9.938, 0.218, 15.91], [4.495, 6.316, 19.212], [3.292, 9.098, 17.716], [0.75, 4.269, 19.798], [4.171, 3.824, 19.862], [7.457, 0.905, 18.997], [9.532, 2.555, 21.765], [4.287, 10.286, 23.532], [9.344, 9.679, 17.56], [4.284, 5.034, 23.521], [7.837, 7.841, 16.098], [3.927, 8.423, 14.512], [0.483, 1.929, 16.229], [0.725, 2.808, 17.909], [9.534, 5.082, 21.563], [6.031, 2.555, 21.764], [7.781, 3.669, 22.046], [2.533, 7.808, 21.768], [2.181, 6.376, 17.895], [4.078, 2.504, 17.993], [2.533, 1.085, 23.158], [7.901, 9.048, 19.903], [0.783, 7.474, 23.579], [8.215, 2.818, 13.923], [7.393, 6.075, 18.696], [6.769, 7.69, 13.706], [8.369, 1.71, 16.196], [4.573, 1.229, 16.572], [1.9, 5.312, 14.638], [5.699, 0.186, 13.482], [1.192, 5.101, 13.037], [6.364, 9.917, 14.915], [9.842, 1.727, 18.906], [2.065, 4.462, 11.676], [3.27, 9.978, 15.534], [4.525, 0.958, 19.291], [2.142, 2.06, 12.578], [4.844, 2.369, 15.166], [9.607, 9.872, 12.847], [8.89, 9.501, 14.448], [4.428, 7.657, 17.934], [0.631, 9.269, 12.476], [5.055, 7.721, 13.33], [0.029, 3.615, 13.117]]}, "structure_after_r2SCAN": {"cell_angstrom": [10.5, 10.5, 29.0], "elements": "O Si Si O Si Si O O O O O O O O Si Si O Si O O Si O Si O O O O O O O O O Si Si Si Si O Si O O O O O O O O O Si Si Si O O Si O Si Si Si O O Si O Si O O O O O O O O Si O O O O Hf O Hf Hf O O Hf O O Hf O O O O O O O O O Hf O O O O Hf Hf O Hf Hf Hf O O Hf O Hf O O Hf Hf Hf O Hf O Hf Hf O Hf O O O O O O O O O O O O Hf O O Hf O O Hf Hf O O Ce O O O O O Al Al O O O Ce O O Al Al O Al O Al O", "tags": "001111010100100111101010100001111000001110011111100001000101111000001001212112212111211222221112121212211222212222211212111111122121111222211212111111111111111111111", "positions_angstrom": [[3.792, 8.636, 7.807], [7.759, 6.128, 6.074], [9.846, 1.229, 9.65], [5.073, 9.395, 12.358], [0.111, 8.644, 9.092], [1.333, 7.997, 11.76], [2.529, 9.743, 5.878], [4.048, 5.205, 10.0], [0.84, 8.974, 7.681], [9.535, 7.422, 9.058], [9.82, 1.981, 8.209], [0.315, 0.647, 6.189], [1.193, 8.131, 10.148], [5.934, 2.507, 5.783], [5.158, 8.145, 8.548], [7.488, 0.436, 11.242], [7.964, 3.568, 12.006], [3.198, 1.117, 9.234], [7.001, 1.067, 12.692], [5.305, 6.587, 8.166], [2.886, 3.102, 11.572], [7.894, 6.068, 7.685], [4.792, 5.11, 11.456], [7.062, 10.428, 5.738], [6.478, 3.058, 9.817], [6.581, 5.103, 5.626], [7.075, 1.338, 7.936], [5.059, 8.904, 5.5], [7.426, 7.683, 5.665], [4.972, 8.332, 10.114], [0.749, 6.659, 12.389], [6.172, 0.432, 10.296], [7.395, 4.163, 10.605], [0.003, 4.905, 6.213], [1.467, 10.311, 6.962], [2.9, 5.617, 6.007], [6.392, 8.9, 7.805], [5.436, 4.038, 6.091], [4.402, 3.582, 11.999], [4.485, 6.2, 12.575], [8.429, 1.432, 10.394], [0.161, 3.307, 6.059], [8.515, 2.015, 5.887], [6.36, 5.3, 11.07], [2.952, 8.267, 11.879], [0.303, 1.878, 10.805], [2.912, 2.447, 10.088], [0.484, 2.159, 12.413], [6.09, 1.623, 9.156], [7.073, 1.446, 6.317], [10.377, 5.223, 7.812], [4.625, 1.343, 8.515], [3.629, 8.592, 6.171], [8.648, 4.856, 9.826], [6.535, 8.962, 6.166], [9.963, 1.967, 6.589], [4.356, 5.309, 8.431], [1.103, 9.832, 15.573], [9.2, 5.596, 5.492], [7.399, 8.594, 14.713], [3.301, 10.406, 10.33], [4.018, 9.19, 11.095], [10.048, 10.127, 9.504], [1.372, 5.433, 5.539], [4.016, 4.548, 5.42], [2.956, 5.472, 7.632], [5.168, 4.098, 7.706], [2.117, 0.875, 8.036], [9.98, 1.084, 13.248], [3.246, 7.139, 5.599], [9.157, 5.873, 8.664], [8.293, 9.623, 11.653], [4.208, 7.42, 23.486], [3.95, 3.561, 15.944], [0.71, 10.234, 23.442], [5.91, 10.028, 19.362], [4.2, 8.947, 19.952], [0.71, 3.614, 21.952], [4.21, 8.866, 21.964], [9.383, 3.933, 17.658], [5.962, 5.029, 21.47], [2.547, 5.206, 19.306], [7.737, 3.78, 19.846], [4.35, 1.065, 13.981], [4.209, 3.613, 21.954], [9.663, 6.935, 18.692], [2.128, 1.344, 18.32], [5.961, 10.279, 21.48], [0.709, 4.98, 23.427], [7.707, 10.234, 23.441], [7.712, 4.981, 23.427], [2.46, 5.028, 21.471], [5.982, 3.298, 17.957], [2.416, 3.852, 17.758], [2.649, 10.101, 19.221], [7.707, 2.176, 23.482], [4.417, 6.544, 16.415], [7.707, 7.421, 23.485], [6.384, 2.99, 14.715], [5.958, 6.276, 23.057], [7.99, 7.8, 17.933], [4.207, 2.174, 23.485], [0.71, 8.868, 21.967], [2.929, 5.321, 16.131], [7.88, 2.453, 17.887], [2.46, 2.499, 21.669], [9.46, 7.753, 21.675], [7.709, 8.867, 21.966], [9.458, 10.28, 21.485], [5.91, 4.828, 19.333], [5.958, 7.753, 21.674], [2.458, 10.28, 21.482], [9.458, 6.274, 23.057], [9.458, 1.032, 23.066], [2.459, 6.276, 23.057], [0.744, 9.474, 19.762], [9.312, 5.145, 19.28], [0.709, 2.176, 23.481], [9.417, 10.3, 19.364], [5.958, 1.028, 23.064], [5.96, 8.509, 18.021], [9.856, 0.142, 15.837], [4.422, 6.246, 19.111], [3.239, 9.016, 17.621], [0.678, 4.186, 19.722], [4.099, 3.758, 19.776], [7.4, 0.836, 18.944], [9.458, 2.501, 21.671], [4.213, 10.232, 23.438], [9.262, 9.601, 17.489], [4.21, 4.98, 23.427], [7.817, 7.736, 16.015], [3.915, 8.369, 14.509], [0.41, 1.871, 16.118], [0.657, 2.727, 17.795], [9.46, 5.028, 21.469], [5.957, 2.5, 21.67], [7.708, 3.615, 21.952], [2.46, 7.754, 21.674], [2.079, 6.296, 17.804], [4.005, 2.431, 17.913], [2.459, 1.031, 23.064], [7.821, 8.97, 19.814], [0.709, 7.42, 23.486], [8.189, 2.816, 13.879], [7.326, 6.001, 18.611], [6.727, 7.617, 13.646], [8.304, 1.61, 16.153], [4.548, 1.16, 16.511], [1.78, 5.26, 14.596], [5.709, 0.136, 13.464], [1.12, 5.075, 12.982], [6.381, 9.853, 14.879], [9.791, 1.652, 18.819], [2.002, 4.417, 11.646], [3.187, 9.945, 15.446], [4.44, 0.882, 19.211], [2.106, 2.037, 12.598], [4.82, 2.312, 15.113], [9.583, 9.837, 12.791], [8.871, 9.41, 14.38], [4.383, 7.582, 17.821], [0.624, 9.254, 12.459], [5.009, 7.681, 13.287], [-0.028, 3.577, 13.087]]}, "run_times": ["melt and quench of 2 cells with the learned potential PET-MAD, 64 runs (165 atoms): 2,062 to 5,563 s each on 4 vCPUs (AMD EPYC, Intel Xeon).", "r²SCAN relaxation, 128 runs (165 atoms): 349 to 7,947 s each on 16 vCPUs (AMD EPYC, Intel Xeon).", "HSE06 single point, 4 runs (165 atoms): 695 to 924 s each on 16 vCPUs (AMD EPYC)."]}